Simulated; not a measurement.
{"material": "I4₁/amd Mo₂N(001) on P6₃/mmc Zr(0001)", "family": "joints between two conductors", "design": {"substrate": "Zr", "film": "Mo2N", "fit": 1}, "method": "One abrupt interface between two stoichiometric slabs in vacuum, at 0 K, with the film strained to the substrate. Indices are on the axes of each space group's standard setting. Each crystal was relaxed beforehand in r²SCAN+rVV10 in VASP. The learned potential PET-MAD ranked its faces and endings, and with D3 chose the arrangement, and but for magnetic metals and some other magnets set the film's thinning and inner displacements and each slab's far face, which DFT holds as they are. r²SCAN+rVV10 in our DFT code (PAW, 480 eV, dipole correction) relaxed up to 6 Å on each side of the interface, and the same atoms of each slab alone, for up to three pairs of endings. The values are those of the pair with the highest work of separation less the cost of its two cuts, which is the potential's less what the bare slabs gain in DFT.", "check_against_measurements": {"summary": "The works were compared with published values for 30 pairs. The 6 pairs of solid elements, whose values rest on estimated surface energies, were 0.27 J/m² off (root mean square), but the 24 of a metal on a carbide, nitride or boride, mostly measured as liquid drops and then raised by 28% (the median by which the solid metals' calculated surface energies exceed their liquids' measured surface tensions), were 1.3 J/m² too high on average, and their differences hardly beat predicting none (1.15 against 1.26 J/m²). The work functions of 41 faces, nearly all of elements, were 0.31 eV off, and 0.11 eV too low on average. Works between other compounds, and the distance, are unchecked. About a fifth of the library was added after this comparison: most of its magnets, ordered alloys and semimetals, every crystal of over 24 atoms, and those with Pr, Nd or a noble gas.", "properties": {"work of separation": {"bar": "missed, with an error in a change of 1.18 J/m², against a bar of 0.45 and 1.44 for predicting no change", "least_change_taken_as_resolved": "1.45 J/m²"}, "contact potential": {"bar": "missed, with an error in a change of 0.41 eV, against a bar of 0.30 and 0.82 for predicting no change", "least_change_taken_as_resolved": "0.45 eV"}}}, "warnings": ["Nothing tests how far the two crystals would react in time, or whether this interface could be grown. Other faces, endings or oxygen contents can give very different values."], "caution": "Some of these results are doubtful; see the notes after them.", "substrate": {"formula": "Zr", "space_group": "P6_3/mmc", "lattice_lengths_A": [3.236, 3.236, 5.14], "face": "(0001)", "cells_in_the_ending": 1, "outer_planes_before_relaxing": "Zr, Zr at 2.6 Å", "bare_work_function_eV": 4.39}, "film": {"formula": "Mo2N", "space_group": "I4_1/amd", "lattice_lengths_A": [4.255, 4.255, 7.913], "face": "(001)", "cells_in_the_ending": 1, "outer_planes_before_relaxing": "Mo₂N, Mo₂N at 2.1 Å", "on_the_relaxed_bare_face": "each element's outermost atom lies at a depth of 0.0 Å for N and 0.3 Å for Mo", "note": "The lattice lengths are the unstrained crystal's, and the bare levels the strained film's.", "bare_work_function_eV": 3.67}, "fit": "6 cells of Mo₂N(001) on 12 of Zr(0001), with [120] along [11-20], in 108.8 Å² and 168 atoms; the film is strained by +3.6% and −3.3% in the plane and +0.6% along its normal", "values": {"work_of_separation_J_per_m2": 4.16, "shortest_distance_across_A": 2.09, "contact_potential_eV": -0.72}, "standard_errors": {}, "definitions": {"work_of_separation_J_per_m2": "The energy to part the interface into two relaxed slabs, with the film still strained.", "shortest_distance_across_A": "The shortest distance between an atom of the substrate and one of the film.", "contact_potential_eV": "The film's work function less the substrate's, on the bare faces that join."}, "search": ["the learned potential PET-MAD, with D3's dispersion, relaxed 32 placings, and has a work of separation of 4.41 J/m² for this one", "Zr ends, before relaxing and in one cell of its face, in Zr, Zr at 2.6 Å", "Mo₂N ends, before relaxing and in one cell of its face, in Mo₂N, Mo₂N at 2.1 Å"], "other_endings": [], "bonding": "shortest distance across 2.09 Å (N–Zr, the film's atom first); contacts within 1.17 times their covalent radii and 0.7 Å of both atoms' shortest: N–Zr 7.3 per nm² at 2.09–2.33 Å, Mo–Zr 18.4 per nm² at 2.72–3.30 Å", "structure": {"cell_A": [[-9.709, 0.0, 0.0], [3.236, -11.211, 0.0], [0.0, 0.0, 35.84]], "symbols": "Zr Zr Zr Zr Zr Zr Zr Zr Zr Zr Zr Zr Zr Zr Zr Zr Zr Zr Zr Zr Zr Zr Zr Zr Zr Zr Zr Zr Zr Zr Zr Zr Zr Zr Zr Zr Zr Zr Zr Zr Zr Zr Zr Zr Zr Zr Zr Zr Zr Zr Zr Zr Zr Zr Zr Zr Zr Zr Zr Zr Mo N Mo Mo N Mo Mo N Mo Mo N Mo Mo N Mo Mo N Mo Mo N Mo Mo N Mo Mo N Mo Mo N Mo Mo N Mo Mo N Mo Mo N Mo Mo N Mo Mo N Mo Mo N Mo Mo N Mo Mo N Mo Mo N Mo Mo N Mo Mo N Mo Mo N Mo Mo N Mo Mo N Mo Mo N Mo Mo N Mo Mo N Mo Mo N Mo Mo N Mo Mo N Mo Mo N Mo Mo N Mo Mo N Mo Mo N Mo Mo N Mo Mo N Mo", "substrate_atoms": 60, "positions_from_the_learned_potential_A": [[-3.25, -7.47, 6.63], [-4.85, -6.54, 9.05], [-3.24, -7.47, 11.66], [-5.01, -6.46, 14.13], [-4.27, -7.65, 16.79], [-4.87, -4.67, 6.63], [-6.47, -3.74, 9.05], [-4.85, -4.67, 11.66], [-6.62, -3.7, 14.28], [-5.02, -4.75, 16.86], [-6.48, -1.87, 6.63], [-8.09, -0.94, 9.05], [-6.47, -1.87, 11.66], [-7.95, -0.91, 14.26], [-5.96, -2.04, 16.92], [-0.01, -7.47, 6.63], [-1.62, -6.54, 9.05], [0.0, -7.47, 11.66], [-1.84, -6.39, 14.08], [-0.76, -7.32, 16.63], [-1.63, -4.67, 6.63], [-3.24, -3.74, 9.05], [-1.62, -4.67, 11.66], [-3.35, -3.64, 14.28], [-1.95, -4.61, 17.04], [-3.25, -1.87, 6.63], [-4.85, -0.94, 9.05], [-3.24, -1.87, 11.66], [-4.75, -0.84, 14.3], [-2.78, -1.7, 16.79], [-1.63, -10.28, 6.63], [-3.24, -9.34, 9.05], [-1.62, -10.28, 11.66], [-2.85, -9.21, 14.24], [-0.51, -10.13, 16.96], [-6.48, -7.47, 6.63], [1.62, -6.54, 9.05], [-6.47, -7.47, 11.66], [1.58, -6.61, 14.14], [2.26, -8.31, 16.83], [-8.1, -4.67, 6.63], [0.0, -3.74, 9.05], [-8.09, -4.67, 11.66], [-0.12, -3.88, 14.28], [-8.02, -5.37, 16.85], [-0.01, -1.87, 6.63], [-1.62, -0.94, 9.05], [0.0, -1.87, 11.66], [-1.43, -0.94, 14.18], [0.67, -2.62, 16.9], [1.61, -10.28, 6.63], [0.0, -9.34, 9.05], [1.62, -10.28, 11.66], [0.36, -9.38, 14.24], [3.12, -11.11, 16.85], [-4.87, -10.28, 6.63], [-6.47, -9.34, 9.05], [-4.85, -10.28, 11.66], [-6.06, -9.36, 14.24], [-3.6, -10.52, 16.85], [0.87, -3.09, 28.92], [-7.91, -1.15, 29.21], [-2.24, -4.0, 28.86], [-7.05, -3.98, 27.18], [0.73, -3.09, 26.92], [-0.37, -4.93, 27.05], [-5.98, -2.15, 25.01], [-7.08, -4.03, 25.07], [0.77, -3.04, 24.85], [-7.88, -1.2, 23.2], [-5.94, -2.06, 22.94], [-1.07, -2.07, 23.0], [0.77, -3.0, 21.15], [-7.85, -1.16, 21.16], [-2.12, -3.93, 20.84], [-6.99, -3.85, 19.11], [0.83, -2.93, 19.1], [-0.12, -4.86, 19.07], [2.49, -8.7, 28.92], [-6.29, -6.76, 29.21], [-0.62, -9.61, 28.86], [-5.43, -9.58, 27.18], [2.34, -8.69, 26.92], [1.25, -10.53, 27.05], [-4.36, -7.75, 25.01], [-5.46, -9.63, 25.07], [2.39, -8.64, 24.85], [-6.25, -6.81, 23.19], [-4.32, -7.67, 22.93], [0.54, -7.69, 23.0], [2.38, -8.62, 21.05], [-6.23, -6.76, 21.15], [-0.52, -9.51, 20.79], [-5.41, -9.45, 19.07], [2.39, -8.51, 19.01], [1.41, -10.46, 19.06], [-1.29, -6.83, 28.92], [-0.36, -4.89, 29.21], [-4.4, -7.74, 28.86], [0.51, -7.72, 27.18], [-1.43, -6.82, 26.92], [-2.52, -8.66, 27.05], [1.57, -5.88, 25.01], [0.47, -7.76, 25.07], [-1.38, -6.77, 24.85], [-0.31, -4.92, 23.21], [1.6, -5.82, 22.95], [-3.27, -5.79, 23.0], [-1.31, -6.76, 20.97], [-0.3, -4.91, 21.16], [-4.32, -7.65, 20.83], [0.53, -7.62, 19.11], [-2.52, -6.85, 17.68], [-2.4, -8.52, 18.97], [-5.06, -4.96, 28.92], [-4.14, -3.02, 29.21], [1.53, -5.87, 28.86], [-3.27, -5.85, 27.18], [-5.21, -4.96, 26.92], [-6.3, -6.8, 27.05], [-2.21, -4.01, 25.01], [-3.31, -5.9, 25.07], [-5.16, -4.9, 24.85], [-4.1, -3.08, 23.2], [-2.17, -3.94, 22.93], [-7.0, -3.93, 22.99], [-5.2, -4.86, 21.18], [-4.06, -3.01, 21.16], [-8.05, -5.73, 20.87], [-3.27, -5.83, 19.21], [-5.07, -4.83, 19.1], [-6.18, -6.66, 19.04], [-2.91, -1.22, 28.92], [1.26, -10.49, 29.21], [-6.02, -2.13, 28.86], [-1.11, -2.11, 27.18], [-3.05, -1.22, 26.92], [-4.14, -3.06, 27.05], [-0.05, -0.28, 25.01], [-1.15, -2.16, 25.07], [-3.0, -1.17, 24.85], [1.29, -10.54, 23.2], [-0.02, -0.19, 22.94], [-4.87, -0.18, 23.01], [-2.98, -1.17, 21.01], [1.32, -10.49, 21.17], [-5.9, -1.99, 20.83], [-1.08, -2.06, 19.16], [-2.94, -1.09, 18.95], [-3.98, -2.99, 19.08], [-3.45, -10.57, 28.92], [-2.52, -8.63, 29.21], [-0.09, -0.27, 28.86], [-4.89, -0.24, 27.18], [-3.59, -10.56, 26.92], [-7.92, -1.19, 27.05], [-0.59, -9.62, 25.01], [-4.92, -0.29, 25.07], [-3.54, -10.51, 24.85], [-2.49, -8.7, 23.17], [-0.56, -9.54, 22.91], [-5.39, -9.53, 23.0], [-3.56, -10.48, 21.07], [-2.43, -8.62, 21.07], [-9.68, -0.1, 20.85], [-4.88, -0.24, 19.1], [-3.48, -10.36, 19.04], [-7.82, -1.03, 19.07]], "relaxed_positions_A": [[-3.25, -7.47, 6.63], [-4.85, -6.54, 9.05], [-3.24, -7.47, 11.66], [-5.03, -6.47, 14.12], [-4.3, -7.54, 16.88], [-4.87, -4.67, 6.63], [-6.47, -3.74, 9.05], [-4.85, -4.67, 11.66], [-6.64, -3.67, 14.23], [-5.09, -4.65, 16.91], [-6.48, -1.87, 6.63], [-8.09, -0.94, 9.05], [-6.47, -1.87, 11.66], [-8.07, -0.9, 14.24], [-6.02, -1.96, 16.98], [-0.01, -7.47, 6.63], [-1.62, -6.54, 9.05], [0.0, -7.47, 11.66], [-1.83, -6.43, 14.07], [-0.78, -7.4, 16.69], [-1.63, -4.67, 6.63], [-3.24, -3.74, 9.05], [-1.62, -4.67, 11.66], [-3.37, -3.67, 14.25], [-1.97, -4.71, 16.96], [-3.25, -1.87, 6.63], [-4.85, -0.94, 9.05], [-3.24, -1.87, 11.66], [-4.85, -0.88, 14.26], [-2.83, -1.77, 16.85], [-1.63, -10.28, 6.63], [-3.24, -9.34, 9.05], [-1.62, -10.28, 11.66], [-3.13, -9.27, 14.14], [-0.47, -10.2, 17.07], [-6.48, -7.47, 6.63], [1.62, -6.54, 9.05], [-6.47, -7.47, 11.66], [1.57, -6.56, 14.16], [2.3, -8.34, 16.9], [-8.1, -4.67, 6.63], [0.0, -3.74, 9.05], [-8.09, -4.67, 11.66], [-0.12, -3.83, 14.2], [-8.09, -5.44, 17.05], [-0.01, -1.87, 6.63], [-1.62, -0.94, 9.05], [0.0, -1.87, 11.66], [-1.55, -0.93, 14.18], [0.6, -2.65, 16.95], [1.61, -10.28, 6.63], [0.0, -9.34, 9.05], [1.62, -10.28, 11.66], [0.11, -9.38, 14.16], [3.12, -11.12, 16.87], [-4.87, -10.28, 6.63], [-6.47, -9.34, 9.05], [-4.85, -10.28, 11.66], [-6.32, -9.36, 14.15], [-3.6, -10.4, 16.94], [0.87, -3.04, 29.02], [-7.91, -1.1, 29.31], [-2.24, -3.95, 28.96], [-7.04, -3.92, 27.27], [0.73, -3.03, 27.02], [-0.36, -4.87, 27.14], [-5.98, -2.09, 25.1], [-7.08, -3.97, 25.17], [0.78, -2.98, 24.94], [-7.87, -1.13, 23.27], [-5.96, -2.03, 23.02], [-1.11, -2.05, 23.06], [0.77, -2.97, 21.22], [-7.85, -1.12, 21.21], [-2.15, -3.93, 20.91], [-7.02, -3.83, 19.15], [0.78, -2.94, 19.16], [-0.21, -4.81, 19.11], [2.49, -8.64, 29.02], [-6.29, -6.7, 29.31], [-0.62, -9.55, 28.96], [-5.42, -9.53, 27.27], [2.35, -8.64, 27.02], [1.26, -10.48, 27.14], [-4.36, -7.7, 25.1], [-5.46, -9.58, 25.17], [2.4, -8.58, 24.94], [-6.25, -6.74, 23.28], [-4.33, -7.63, 23.01], [0.53, -7.65, 23.06], [2.42, -8.58, 21.16], [-6.23, -6.71, 21.22], [-0.53, -9.48, 20.86], [-5.41, -9.45, 19.18], [2.38, -8.53, 19.09], [1.44, -10.49, 19.1], [-1.28, -6.77, 29.02], [-0.36, -4.83, 29.31], [-4.39, -7.68, 28.96], [0.51, -7.66, 27.27], [-1.43, -6.77, 27.02], [-2.52, -8.61, 27.14], [1.57, -5.83, 25.1], [0.48, -7.71, 25.17], [-1.38, -6.72, 24.94], [-0.29, -4.84, 23.29], [1.59, -5.79, 23.02], [-3.27, -5.76, 23.06], [-1.36, -6.72, 21.02], [-0.3, -4.88, 21.23], [-4.32, -7.62, 20.91], [0.54, -7.61, 19.2], [-2.51, -6.85, 17.73], [-2.4, -8.52, 19.02], [-5.06, -4.9, 29.02], [-4.13, -2.96, 29.31], [1.54, -5.81, 28.96], [-3.26, -5.79, 27.27], [-5.2, -4.9, 27.02], [-6.29, -6.74, 27.14], [-2.2, -3.96, 25.1], [-3.3, -5.84, 25.17], [-5.15, -4.85, 24.94], [-4.08, -2.99, 23.28], [-2.18, -3.92, 23.01], [-7.05, -3.9, 23.06], [-5.22, -4.83, 21.22], [-4.06, -2.98, 21.22], [-8.08, -5.72, 20.92], [-3.26, -5.79, 19.26], [-5.09, -4.81, 19.14], [-6.18, -6.65, 19.12], [-2.9, -1.17, 29.02], [1.26, -10.44, 29.31], [-6.01, -2.08, 28.96], [-1.11, -2.05, 27.27], [-3.04, -1.16, 27.02], [-4.14, -3.0, 27.14], [-0.04, -0.22, 25.1], [-1.14, -2.1, 25.17], [-3.0, -1.11, 24.94], [1.3, -10.48, 23.27], [-0.03, -0.16, 23.03], [-4.86, -0.15, 23.06], [-2.99, -1.13, 21.12], [1.32, -10.44, 21.22], [-5.95, -2.01, 20.92], [-1.09, -2.0, 19.22], [-2.99, -1.09, 18.99], [-4.01, -2.98, 19.12], [-3.44, -10.51, 29.02], [-2.51, -8.57, 29.31], [-0.08, -0.21, 28.96], [-4.88, -0.19, 27.27], [-3.58, -10.51, 27.02], [-7.91, -1.13, 27.14], [-0.58, -9.56, 25.1], [-4.92, -0.23, 25.17], [-3.54, -10.45, 24.94], [-2.48, -8.63, 23.24], [-0.57, -9.5, 22.98], [-5.4, -9.5, 23.06], [-3.57, -10.44, 21.18], [-2.43, -8.58, 21.13], [-9.69, -0.09, 20.94], [-4.92, -0.23, 19.17], [-3.51, -10.38, 19.13], [-7.86, -1.05, 19.11]], "largest_force_eV_per_A": 0.062}, "notes_on_the_results": {"warnings": ["The joined cell has rearranged, moving an atom of Zr in Zr by 1.7 Å and an atom of N in Mo₂N by 1.8 Å, and another search could end elsewhere.", "The crystals have begun to react or mix, and the values include that. These atoms have lost at least half of their shortest bonds to their own crystal, and are bonded to the other: 1 Mo of Mo₂N (from N to Zr) and 1 N of Mo₂N (from Mo to Zr)."]}, "run_times": ["structure search with the learned potential PET-MAD and D3 (168 atoms): 347 s on 16 vCPUs (AMD EPYC).", "r²SCAN+rVV10 relaxation of a slab in our DFT code, 3 runs (60 to 168 atoms): 47 to 955 s each on 16 vCPUs (AMD EPYC, Intel Xeon).", "r²SCAN+rVV10 single point of a slab in our DFT code (168 atoms): 232 s on 60 vCPUs (AMD EPYC).", "r²SCAN+rVV10 single point of a slab in our DFT code, 2 runs (60 to 108 atoms): 38 to 181 s each on 16 vCPUs (AMD EPYC, Intel Xeon)."]}